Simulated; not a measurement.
{"formula": "RbAgScBr6", "space_group": "P312", "property": "relaxed structure and formation energy", "method": {"name": "r²SCAN+rVV10", "program": "dft"}, "notes": ["A learned potential took the relaxation's first steps, and DFT finished it. No distortion of lower symmetry was looked for, except any that an order of spins or orbitals brings, so the crystal may be unstable against one.", "The hull is built from a list of measured and predicted phases of these elements, in the same method. Most of those were relaxed by a learned potential and then loosely by DFT, which in a few left the potential's cell as it was.", "In our tests the cohesive energies of 22 transition metals missed by 0.4 eV per atom on average, and a compound carries its elements' errors in proportion.", "The states at the Fermi level are averaged over about 0.1 eV.", "The formation energy is relative to bcc Rb, fcc Ag, hcp Sc (ferromagnetic in r²SCAN+rVV10, unlike the real metal; the moments lower that metal by about 40 meV per Sc atom) and solid Br₂.", "Our list of phases has no other structure of this formula, so none was compared.", "Without a U, r²SCAN+rVV10 can turn an insulating oxide or halide with moments into a metal.", "r²SCAN+rVV10 can give a metal moments that are too large, or that the real one lacks, and can choose the wrong order."], "caution": "Some of these results are doubtful; see the notes after them.", "values": {"formation_energy_eV_per_atom": -1.365, "energy_above_hull_meV_per_atom": 83, "cohesive_energy_eV_per_atom": 3.27, "band_gap_eV": 0.0, "states_at_fermi_level_per_eV_per_atom": 0.74, "unenhanced_sommerfeld_coefficient_mJ_per_K2_per_mol_of_atoms": 1.74, "density_g_per_cm3": 3.89, "volume_Å3_per_atom": 34.01, "magnetic_order": "ferromagnetic", "kind_of_order_is_decided_in_this_method": false, "net_moment_μB_per_formula_unit": 1.0, "dimensions_of_bonding": 3, "is_polar": false, "nearest_neighbours_Å": {"Sc–Br": 2.65, "Ag–Br": 2.74, "Rb–Br": 3.36}, "neighbours": {"Rb": "6 Br at 3.36 Å [RbBr₆ octahedron]", "Ag": "6 Br at 2.74 Å [AgBr₆ octahedron, angles 81 to 101°]", "Sc": "6 Br at 2.65 Å [ScBr₆ octahedron, angles 84 to 101°]", "Br": "1 Sc at 2.65 Å, 1 Ag at 2.74 Å (Sc–Br–Ag 98°) and 1 Rb at 3.36 Å"}, "lowest_mixture_of_other_formulas": [{"formula": "RbAgBr3", "space_group": "P4mm", "share_of_atoms": 0.556, "formation_energy_eV_per_atom": -1.043, "structure_is_from": "the Materials Project"}, {"formula": "ScBr3", "space_group": "R-3", "share_of_atoms": 0.444, "formation_energy_eV_per_atom": -1.954, "structure_is_by_analogy": true}], "energy_above_that_mixture_meV_per_atom": 83}, "structure": {"cell": {"a": 7.021, "c": 7.17}, "sites": [["Rb", "1a", 0, 0, 0], ["Ag", "1d", "1/3", "2/3", 0.5], ["Sc", "1f", "2/3", "1/3", 0.5], ["Br", "6l", 0.3888, 0.0102, 0.28]], "relaxed_in": "r²SCAN+rVV10", "before_relaxation": {"source": "a calculated one from the Alexandria database", "space_group": "P312", "cell": {"a": 7.147, "c": 7.537}, "sites": [["Rb", "1a", 0, 0, 0], ["Ag", "1d", "1/3", "2/3", 0.5], ["Sc", "1f", "2/3", "1/3", 0.5], ["Br", "6l", 0.3895, 0.0131, 0.2903]]}}, "notes_on_the_results": {"notes": ["Through its 6 Br, Ag shares edges with 3 Sc. Through its 6 Br, Sc shares edges with 3 Ag. That count leaves out Rb.", "The magnetic order is undecided, since the lowest states are too close to rank with confidence.", "The Ag ions lie on a symmetry axis and, by a rough count from the net moment, may have their d level partly filled. Uniform strains that split it led to no clearly lower state, but no run started from a Jahn–Teller distortion that alternates from ion to ion. So r²SCAN+rVV10 could have missed a gap that needs such a distortion, or an order of the orbitals or charges."], "on_the_method": {"known_error": "On compounds with a large volume per atom in our tests, it missed measured formation enthalpies by 0.06 eV per atom and volumes by 1.7% on average. Its competing phases and elements may have used any of our builds. Put on one zero, their energies agreed within 0.13 meV per atom in nine of ten, but about one magnetic run in fifty ended in another state."}}, "run_times": {"relaxation_and_ground_state": ["The learned potential PET-MAD, first guess at the structure, which DFT may not use (9 atoms): 11 s on 4 vCPUs (Intel Xeon).", "r²SCAN+rVV10 single point, 5 runs (9 atoms): from 14 s (4×4×4 k-mesh, light settings) to 36 s (4×4×4 k-mesh, spin-polarised, light settings) on 4 vCPUs (Intel Xeon), summing to 1.7 min.", "r²SCAN+rVV10 single point, 7 runs (spin-polarised): from 13 s (18 atoms, 32 k-points, light settings) to 46 s (36 atoms, 16 k-points, light settings) on 16 vCPUs (Intel Xeon), summing to 2.8 min.", "r²SCAN+rVV10 relaxation (9 atoms, 150 k-points, spin-polarised, 7 steps): 34 s on 16 vCPUs (Intel Xeon).", "r²SCAN+rVV10 single point with band energies, 2 runs (9 atoms, 392 k-points, spin-polarised): 28 s (bands at 10 k-points) and 35 s (bands at 113 k-points) on 16 vCPUs (Intel Xeon).", "Together these used 79 vCPU-minutes."]}}